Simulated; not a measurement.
{"guest": "Zn", "face": "TiN(100)", "about": "Zn in place of Ti, from the face inwards. That bears on whether it gathers at the face of a growing film of TiN, or is buried in it.", "method": "Plane-wave PAW DFT in VASP 6.6.1, with its usual datasets at 450 eV. rev-vdW-DF2 made the structures, from the proposals of the learned potential PET-MAD. RPBE, BEEF-vdW and r²SCAN+rVV10 are single points on those, with all lengths scaled to each one's own lattice. The face is an ideal one, in a small cell with no other defect, and energies are electronic unless they say otherwise. The slab is Ti48N48, 10.6 Å thick with its lowest 32 atoms held, in a cell of 0.72 nm² by 24.1 Å. Its k-mesh is 3×3 for structures and 4×4 shifted for energies, which are extrapolated from a Gaussian smearing of 0.2 eV, and have a dipole correction. The slab's runs have no spin, and each state was tested for a magnet from one start in rev-vdW-DF2. Against rev-vdW-DF2's, lengths are +1.1% in RPBE, +0.6% in BEEF-vdW, +0.0% in r²SCAN+rVV10. The guest is counted from solid Zn, and the atom that it replaces from solid Ti, which needn't be in equilibrium with this compound.", "search": "One Ti atom was replaced in each of 3 of its planes. At each site, PET-MAD relaxed 32 starts up to 1.5 Å off the site, and DFT the lowest one or two that stayed within 2.4 Å of it and left the other atoms on theirs. Any structure in which whole planes of the film had slid was set aside, even if lower, since these values are for the unfaulted film. The guest may be lower between the atoms, on top of the face, or where a neighbour has filled the site, none of which is sought here, and nor is any barrier.", "known_errors": ["Our check against measurements, mostly quoted ones, had only lone atoms in pure metals, with no halogen and only two on a lattice site. It added the interstitials' zero-point energies. For the deepest H's energy against the enthalpy of solution in the bulk, in 14 cases (H), rev-vdW-DF2 was off by a mean 0.11 eV (24% of their mean size), and by 21% in the changes between them, which met our mark. The first figure is 42% in RPBE, 52% in BEEF-vdW and 23% in r²SCAN+rVV10. For the face's state against the deepest, beside the enthalpy of segregation, in 15 cases (C, S, Si and H), rev-vdW-DF2 was off by a mean 0.29 eV (23% of their mean size), and by 56% in the changes between them, which missed our mark. The first figure is 25% in RPBE, 25% in BEEF-vdW and 30% in r²SCAN+rVV10. Those on a lattice site were off by 0.70 eV (50%) and 0.75 eV (79%), against measurements that we had marked beforehand as weak.", "In random samples, the differences between a case's states and tops moved by a mean 0.01 eV (1% of their mean size) and at most 0.10 eV, in 174 cases, with two more k-points each way in rev-vdW-DF2. Lone atoms' formation energies then moved by a mean 0.01 eV (1% of their mean size) and at most 0.14 eV, in 171 cases. The Bader charges' grid wasn't tested.", "Our DFT code, a second code with its own datasets, differed on the energies between states and tops by a mean 0.02 eV (1% of their mean size) and at most 0.14 eV, in 122 cases, and in r²SCAN+rVV10 by a mean 0.02 eV (1% of their mean size) and at most 0.15 eV, in 122 cases. It didn't repeat the formation energies.", "On lattice sites, a larger slab moved those differences in rev-vdW-DF2 by a mean 0.11 eV (13% of their mean size) and at most 0.53 eV, in 18 cases, and the formation energies by a mean 0.09 eV (5% of their mean size) and at most 0.59 eV, in 20 cases.", "Between the atoms, a larger slab moved those differences in rev-vdW-DF2 by a mean 0.08 eV (4% of their mean size) and at most 0.37 eV, in 9 cases, and the formation energies by a mean 0.05 eV (4% of their mean size) and at most 0.20 eV, in 9 cases.", "With three times the starts, on the same potential, 1 of 119 states and 1 of 15 tops were new or over 0.05 eV lower."], "sites": [{"site_under_the_outermost_atoms_Å": 0.2, "the_guest_lies": "in the site", "formation_energy_eV": {"rev-vdW-DF2": 3.67, "RPBE": 3.42, "BEEF-vdW": 3.45, "r²SCAN+rVV10": 3.52, "range": "0.25 eV, 7% of their mean size", "signs": "agree"}, "energy_over_that_at_4.2_Å_eV": {"rev-vdW-DF2": -0.56, "RPBE": -0.52, "BEEF-vdW": -0.55, "r²SCAN+rVV10": -0.47, "range": "0.09 eV, 17% of their mean size", "signs": "agree"}, "in_rev-vdW-DF2": {"move_off_the_site_Å": 0.3, "height_over_the_clean_face's_outermost_atoms_Å": 0.13, "nearest_neighbours_Å": {"N": [2.17, 2.17, 2.17, 2.17, 2.3]}, "bader_charge_e": 1.07, "largest_move_of_a_film_atom_Å": 0.06, "it_and_its_neighbours_Å": "Zn 0.00 0.00 0.13; N -2.16 0.00 -0.01; N 0.00 2.17 -0.01; N 0.00 -2.17 -0.01; N 2.17 0.00 -0.01; N 0.00 0.00 -2.17"}}, {"site_under_the_outermost_atoms_Å": 2.2, "the_guest_lies": "in the site", "formation_energy_eV": {"rev-vdW-DF2": 4.13, "RPBE": 3.85, "BEEF-vdW": 3.9, "r²SCAN+rVV10": 3.9, "range": "0.28 eV, 7% of their mean size", "signs": "agree"}, "energy_over_that_at_4.2_Å_eV": {"signs": "agree"}, "in_rev-vdW-DF2": {"move_off_the_site_Å": 0.06, "height_over_the_clean_face's_outermost_atoms_Å": -2.14, "nearest_neighbours_Å": {"N": [2.13, 2.13, 2.13, 2.13, 2.17, 2.23]}, "bader_charge_e": 1.1, "largest_move_of_a_film_atom_Å": 0.08, "it_and_its_neighbours_Å": "Zn 0.00 0.00 -2.14; N 0.00 -2.13 -2.13; N 0.00 2.13 -2.13; N 2.13 0.00 -2.13; N -2.13 0.00 -2.13; N 0.00 0.00 -4.31; N 0.00 0.00 0.08"}}, {"site_under_the_outermost_atoms_Å": 4.2, "the_guest_lies": "in the site", "formation_energy_eV": {"rev-vdW-DF2": 4.23, "RPBE": 3.94, "BEEF-vdW": 3.99, "r²SCAN+rVV10": 3.99, "range": "0.29 eV, 7% of their mean size", "signs": "agree"}, "in_rev-vdW-DF2": {"move_off_the_site_Å": 0.03, "height_over_the_clean_face's_outermost_atoms_Å": -4.28, "nearest_neighbours_Å": {"N": [2.13, 2.13, 2.13, 2.13, 2.15, 2.2]}, "bader_charge_e": 1.13, "largest_move_of_a_film_atom_Å": 0.07, "it_and_its_neighbours_Å": "Zn 0.00 0.00 -4.28; N 0.00 2.13 -4.29; N 2.13 0.00 -4.29; N 0.00 -2.13 -4.29; N -2.13 0.00 -4.29; N 0.00 0.00 -6.42; N 0.00 0.00 -2.07"}}], "doubts": ["Some of these results are doubtful; see the notes after them."], "notes_on_the_results": {"doubts": ["The state at 0.2 Å may be a magnet, as its test with spin gave no usable energy."]}, "run_times": ["rev-vdW-DF2 single points on a crystal at several volumes in VASP, 3 runs (2 atoms): 471 to 539 s each on 16 vCPUs (AMD EPYC).", "RPBE single points on a crystal at several volumes in VASP, 3 runs (2 atoms): 38 to 63 s each on 16 vCPUs (AMD EPYC).", "BEEF-vdW single points on a crystal at several volumes in VASP, 3 runs (2 atoms): 263 to 542 s each on 16 vCPUs (AMD EPYC, Intel Xeon).", "r²SCAN+rVV10 single points on a crystal at several volumes in VASP, 3 runs (2 atoms): 128 to 166 s each on 16 vCPUs (AMD EPYC).", "a search with the learned potential PET-MAD, 4 runs (96 atoms): 46 to 62 s each on 16 vCPUs (AMD EPYC, Intel Xeon).", "rev-vdW-DF2 relaxation of a slab in VASP, with the learned potential PET-MAD choosing the steps, 5 runs (96 atoms): 2,217 to 4,215 s each on 16 vCPUs (AMD EPYC, Intel Xeon).", "rev-vdW-DF2 single point on a slab in VASP, with Bader's charges by critic2, 4 runs (96 atoms): 1,274 to 2,205 s each on 16 vCPUs (AMD EPYC, Intel Xeon).", "RPBE, BEEF-vdW and r²SCAN+rVV10 single points on a slab in VASP, 4 runs (96 atoms): 5,746 to 10,460 s each on 16 vCPUs (AMD EPYC, Intel Xeon).", "rev-vdW-DF2 test for spin in VASP, 4 runs (96 atoms): 13,313 to 24,158 s each on 16 vCPUs (AMD EPYC)."]}